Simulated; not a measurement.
{"formula": "RbTlAgCl3", "space_group": "P2_1/m", "property": "spin–orbit splittings at the band edges", "method": {"name": "r²SCAN with spin–orbit coupling", "program": "dft", "known_error": "In our tests on 11 semiconductors with no atom heavier than tellurium, r²SCAN's split-off energies were typically 5% under the measured ones (in Carrier and Wei, arXiv:cond-mat/0403409), while its gaps are usually too narrow, and its spin splittings have had only one test against measurement (Sakano et al., arXiv:1205.3005)."}, "notes": ["The bands, and so the gap, were made self-consistent with spin–orbit coupling, with no atom moved.", "The crystal has an inversion, which with time reversal keeps every level twofold, so no band's spins are split.", "Coordinates of k are in the reciprocal axes of the conventional cell.", "The remaining notes are on the crystal's structure and ground state.", "r²SCAN+rVV10 puts Cu's and Ag's filled d levels too high, so such a compound's gap is typically 1 to 2 eV too narrow, and can close."], "values": {"r²SCAN_gap_without_the_coupling_eV": 2.84, "r²SCAN_gap_with_the_coupling_eV": 2.77, "valence_top_at": "near k = (0, 0.17, 0)", "conduction_bottom_at": "zone-boundary point k = (0.5, 0, −0.5)", "valence_spin_splitting_meV": 0, "valence_spin_splitting_coefficient_α_eV_Å": 0, "conduction_spin_splitting_meV": 0, "conduction_spin_splitting_coefficient_α_eV_Å": 0}, "structure": {"cell": {"a": 9.282, "b": 4.316, "c": 9.402, "beta": 92.16}, "sites": [["Rb", "2e", 0.124, 0.25, 0.191], ["Tl", "2e", 0.6464, 0.25, 0.1964], ["Ag", "2e", 0.5694, 0.25, 0.5994], ["Cl", "2e", 0.1296, 0.25, 0.8521], ["Cl", "2e", 0.3021, 0.25, 0.499], ["Cl", "2e", 0.6211, 0.25, 0.8663]], "relaxed_in": "r²SCAN+rVV10", "starting_structure": "a calculated one from the Alexandria database"}, "ground_state": {"method": "r²SCAN+rVV10", "program": "dft", "energy_above_hull_meV_per_atom": 56, "magnetic_order": "none"}, "notes_on_the_results": {"notes": ["Without the coupling, neither edge is a threefold level that lies clear of the other bands, so no split-off energy is given."]}, "run_times": {"this_property": ["r²SCAN single point, 2 runs (12 atoms): 12 s (24 k-points) and 37 s (108 k-points) on 4 vCPUs (Intel Xeon).", "r²SCAN single point with band energies (12 atoms, 24 k-points, bands at 86 k-points): 12 s on 16 vCPUs (Intel Xeon).", "r²SCAN single point with band energies, 2 runs (12 atoms, 24 k-points): 12 s (bands at 11 k-points) and 14 s (bands at 37 k-points) on 4 vCPUs (Intel Xeon).", "r²SCAN+SOC single point with band energies (12 atoms, 24 k-points, with a search for the band edges over many further k-points): 21 s on 16 vCPUs (Intel Xeon).", "Together these used 14 vCPU-minutes."]}}